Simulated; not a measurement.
{"property": "binding energies and charge levels of a defect pair", "host": "germanium", "formula": "Ge", "space_group": "Fd-3m", "defect": "N on a site of Ge next to N on a site of Ge", "symbol": "N_Ge–N_Ge", "method": "The defects' values and the gaps are calculated by DFT, and not measured. The main ones are the hybrid HSE06's, with r²SCAN's beside them where those were obtained. The program is the DFT code, a plane-wave PAW code, at 420 eV, with one mean-value k-point in each supercell. In every functional the cell is held at r²SCAN's lattice, and the host's sites and the distances between them are r²SCAN's. At each charge r²SCAN relaxed many starts in the small cell (sites, bonds made or broken, spins and random moves), and the best of those in the main cell. HSE06 then relaxed the best few at the charges that might be stable, with further starts where a carrier might settle on one atom. In the main cell the lowest states' energies add r²SCAN's change from that k-point to a 2×2×2 mesh. Charged cells have Kumagai and Oba's correction (Phys. Rev. B 89, 195205), by our own code, with the static permittivity. Band edges are the perfect crystal's in the same functional, a hybrid's from a coarse mesh plus r²SCAN's change to a fine one, and they aren't shifted to the measured gap. As a check of the size, r²SCAN's lowest structures were relaxed again in the large cell. There is no spin–orbit coupling, dispersion term or vibrational energy. Each run's spin is collinear and fixed. Open shells with no net spin were tried only on dangling bonds in a covalent crystal, or where some moments had turned over by themselves. Holes on separate anions were mostly tried only with parallel spins, so their net spin is undecided.", "known_error": "Against 60 measured levels of pairs, most of them in Si and none a deep one in an oxide, this method's HSE06 missed by 0.09 eV on average and by at most 0.42, so close levels or spins may be in the wrong order, and 14 of the 60 came out metastable or at or beyond a band's edge. Against 18 measured binding energies HSE06 missed by 0.21 eV on average and by at most 0.74, nearly always binding too strongly. Other functionals' values weren't checked against measurements. Levels in wide-gap oxides and nitrides are probably less sure, since they move with the share of exact exchange. The large cell moved about 95% of r²SCAN's levels and bindings by 0.09 eV or less, though it tends to move a layered host's further. Searching 61 defects again, with three times the random moves, found a lower state in HSE06 for 5 of them, by 0.2 to 0.5 eV, and at 7 of 183 stable charges.", "definitions": "The two parts are nearest neighbours of their kinds of site, and an interstitial lies beside its partner or on an atom beside it. A binding energy is the separate parts' energy less the pair's, so it's positive where they attract. At a fixed charge the parts share it in the cheapest way that their counted states allow, which may leave a hole (h⁺) or an electron (e⁻) to the crystal. At a given Fermi level each has its own stable charge, and electrons come and go at that level. A neutral defect is the lowest of its neutral state and its charged ones with their carriers given to the crystal, at the band's edge or self-trapped. Each charge has the lowest sites, shape and spin that were found for it, so a level may join states on unlike sites. Levels are thermodynamic. Stable charges, structures and unlabelled values are HSE06's. A level at or just beyond an edge is of a localised state, and may lie inside the real gap, above all where HSE06's is too narrow. Another functional's values are for the same charges, from its own valence band, and may lie outside its own gap. They're left out where no such state was obtained in it, or its lowest isn't counted. A state isn't counted if a carrier has over 30% of its weight spread on the far half of the atoms, so shallow, hydrogen-like levels are missing, and such a donor or acceptor shows as charged across the gap. Nor is one in which the host breaks down at an extreme charge, by joining its anions with more holes than the parts bring or by further atoms leaving their sites, though most that have a milder charge's shape do count, as do most pairs with v_O at +2. Such states weren't searched in full. A state's energy is its cell's less the perfect cell's, with its electrons exchanged at the valence band's top and no reservoir for its atoms. Its nearest atoms are in Å from its middle. An atom's moment is the spin in its share of the cell, which can be a neighbour's dangling bond's. A small v is a vacancy.", "notes_with_values_in_HSE06_unless_they_name_another_method": [], "band_gap_eV": {"HSE06": 0.75, "r2SCAN": 0.35}, "binding_energies": {"at_fixed_charge": [{"reaction": "N_Ge(0) + N_Ge(0) → N_Ge–N_Ge(0)", "binding_eV": {"HSE06": 2.16, "r2SCAN": 1.91, "r2SCAN_in_the_large_cell": 2.0}}], "by_fermi_level_in_HSE06": [{"fermi_level": "the valence band's top", "reaction": "N_Ge(+1) + N_Ge(+1) + 2 e⁻ → N_Ge–N_Ge(0)", "binding_eV": {"HSE06": 1.55}}, {"fermi_level": "mid-gap", "reaction": "N_Ge(0) + N_Ge(0) → N_Ge–N_Ge(0)", "binding_eV": {"HSE06": 2.16}}, {"fermi_level": "the conduction band's bottom", "reaction": "N_Ge(-1) + N_Ge(-1) → N_Ge–N_Ge(0) + 2 e⁻", "binding_eV": {"HSE06": 1.42}}], "between_neutral_defects_in_HSE06": {"binding_eV": {"HSE06": 2.16}, "with_their_carriers_in_the_crystal": []}}, "stable_charges_in_HSE06": [0], "charge_transition_levels": [], "parts_alone": {"N_Ge": {"stable_charges_in_HSE06": [1, 0, -1], "charge_transition_levels": [{"transition": "(+1/0)", "above_valence_band_eV": {"HSE06": 0.31, "r2SCAN": 0.06, "r2SCAN_in_the_large_cell": 0.13}, "below_conduction_band_in_HSE06_eV": 0.44}, {"transition": "(0/-1)", "above_valence_band_eV": {"HSE06": 0.38, "r2SCAN": 0.24, "r2SCAN_in_the_large_cell": 0.22}, "below_conduction_band_in_HSE06_eV": 0.37}]}}, "states": [{"method": "HSE06, with r²SCAN's change to the finer mesh in its energy", "charge": 0, "stable_for_fermi_levels_eV": [0.0, 0.75], "net_spin_μB": 0, "structure": "One N lies 0.62 Å from a 4-fold site of Ge, with 3 Ge at 1.93 to 1.94 Å. One N lies 0.62 Å from a 4-fold site of Ge, with 3 Ge at 1.93 Å. Those two atoms are 3.69 Å apart.", "energy_eV": {"HSE06": 7827.563}, "of_which_Kumagai_Oba_correction_eV": 0, "nearest_atoms": ["N 1.07 1.07 -1.07", "N -1.07 -1.07 1.07", "Ge -0.34 2.01 -2.01", "Ge -2.01 0.34 2.01", "Ge 2.01 -0.34 -2.01", "Ge 0.34 -2.01 2.01", "Ge -2.01 -2.01 -0.34", "Ge 2.01 2.01 0.34"]}], "search": {"charges_tried": [-2, -1, 0, 1, 2, 3, 4], "r2SCAN_relaxations_in_the_small_cell": 414, "r2SCAN_relaxations_in_the_main_cell": 33, "HSE06_relaxations": 1}, "host_crystal": {"lattice": "relaxed in r²SCAN", "primitive_cell_Å": ["0.0000 2.8377 -2.8377", "-2.8373 -2.8377 0.0000", "0.0000 2.8377 2.8377"], "atoms_Å": ["Ge -2.1280 0.7094 -2.1283", "Ge -0.7093 2.1283 2.1283"], "static_permittivity_in_r2SCAN_xx_yy_zz": [17.6, 17.6, 17.6], "supercells": {"small": {"atoms": 64, "nearest_image_Å": 11.3}, "main": {"atoms": 216, "nearest_image_Å": 17.0, "matrix": [[3, 6, 3], [3, 0, 3], [3, 0, -3]], "k_point": [0.23, -0.23, -0.25]}, "large": {"atoms": 440, "nearest_image_Å": 23.7}}}, "run_times": ["search of many r²SCAN relaxations, four at a time, in the small cell, 9 runs (64 atoms): 1,366 to 3,134 s each on 16 vCPUs (AMD EPYC).", "r²SCAN relaxation, in the main cell: 79 s on 32 vCPUs (AMD EPYC).", "r²SCAN relaxation, in the main cell, 36 runs: 6 to 39 s each on one H100.", "HSE06 band edges, in the primitive cell (2 atoms): 10 s on 32 vCPUs (AMD EPYC).", "r²SCAN band edges, in the primitive cell, 2 runs (2 atoms): 6 to 20 s each on 32 vCPUs (AMD EPYC).", "HSE06 relaxation, in the main cell, 2 runs: 16 to 19 s each on one H100.", "r²SCAN single point, in the main cell on 2×2×2 k-points: 239 s on 32 vCPUs (AMD EPYC).", "r²SCAN single point, in the main cell on 2×2×2 k-points, 12 runs: 10 to 29 s each on one H100.", "r²SCAN single point, in the main cell: 5 s on one H100.", "r²SCAN relaxation, in the large cell, 2 runs: 14 to 19 s each on one H100."]}